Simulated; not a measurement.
{"formula": "NbI3", "space_group": "C2/c", "property": "orbital make-up of the electronic states", "method": {"name": "r²SCAN+rVV10, with Löwdin's projections of the states", "program": "our DFT code", "known_error": "In our tests on 61 crystals, our DFT code and VASP agreed within 0.05 eV on a centre and 1 point on a share nine times in ten, but another choice of orbitals often changes a share by 10 to 60% of itself, and typically moves a centre by 0.1 eV, or by 0.3 for an early metal's d and 0.7 for a metal's p."}, "notes": ["Our DFT code projects the states on free atoms' orbitals, made orthogonal by Löwdin's method, and our own script averages over energy, so counts and shares are approximate.", "A shell's centre is the mean energy of the middle 80% of its filled states, over all its element's atoms, and its marks are the means around their 10% and 90% points. Its count includes its share of the bonds, so a formally empty shell has one too.", "Energies are from the valence-band top, and states are counted down to −17 eV. A shell may have gaps between its marks, so its centre is a mean and needn't be a level. Weight in a distant band can pull a mark far out, and the centre too.", "The shares of the highest filled and the lowest empty state are means over any states that are degenerate with them. Those within 0.3 eV can differ, since a flatter band nearby can outweigh that state.", "The rest of the states lies in shells that aren't named, such as most elements' outer s, or in no orbital, as between the atoms. Most metals' empty p shells aren't projected on, so their neighbours' counts and shares take in part of that weight.", "These states are calculated without spin–orbit coupling, which would split I 5p.", "The remaining notes are on the crystal's structure and ground state.", "Without a U, the gap in r²SCAN+rVV10 of a compound with moments on an open d shell can be several times too narrow.", "r²SCAN+rVV10 can choose the wrong magnetic order, or give one to a crystal that really has none."], "caution": "The crystal's structure or ground state is in some doubt; see the notes after the results.", "values": {"filled_shells": {"Nb 4d": {"electrons_per_atom": 4.0, "centre_eV": -2.67, "lower_mark_eV": null, "upper_mark_eV": -0.2}, "I 5p": {"electrons_per_atom": 5.2, "centre_eV": -3.17, "lower_mark_eV": -4.7, "upper_mark_eV": -1.6}}, "shares_within_0.3_eV_of_the_valence_band_top_percent": {"Nb 4d": 70, "I 5p": 28, "the rest": 2}, "shares_within_0.3_eV_of_the_conduction_band_bottom_percent": {"Nb 4d": 77, "I 5p": 21, "the rest": 2}, "shares_of_the_highest_filled_state_percent": {"Nb 4d": 64, "I 5p": 34, "the rest": 1}, "shares_of_the_lowest_empty_state_percent": {"Nb 4d": 77, "I 5p": 21, "the rest": 2}}, "structure": {"cell": {"a": 12.505, "b": 7.192, "c": 6.467, "beta": 90.68}, "sites": [["Nb", "4a", 0, 0, 0], ["I", "4e", 0, 0.3251, 0.25], ["I", "8f", 0.1625, 0.162, 0.7477]], "relaxed_in": "r²SCAN+rVV10", "starting_structure": "a calculated one from the Materials Project"}, "ground_state": {"method": "r²SCAN+rVV10", "program": "our DFT code", "energy_above_hull_meV_per_atom": 39, "magnetic_order": "antiferromagnetic"}, "notes_on_the_results": {"notes": ["Part of Nb 4d lies far down, among the s bands, which pull its lower mark down to −6.7 eV, so that isn't given as a value.", "The remaining notes are on the crystal's structure and ground state.", "The crystal's relaxation began in space group C2/m with 8 atoms in the primitive cell, and didn't keep that symmetry.", "Against the structure on which the magnetic orders were first compared, the lowest one's relaxation strains the crystal by up to 3.6%.", "The starting and relaxed structures are both distorted forms of one more symmetric crystal, but about different axes of it. The given structure, and any values by direction, are those of one domain of that distortion. A mixture of domains, or warmth, could average the distortion out."]}, "run_times": {"this_property": ["Our DFT code, r²SCAN+rVV10 single point with density of states (16 atoms, 60 k-points, 360-point k-mesh for the density of states, spin-polarised): 3.5 min on 16 vCPUs (AMD EPYC)."]}}